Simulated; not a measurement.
{"formula": "Yb2Be2NiSi2O10", "space_group": "P2_1/c", "property": "a calculation that gave no result", "of": {"calculation": "the dielectric response"}, "method": {"name": "the dielectric response, for the crystal as relaxed in r²SCAN+U (U = 2.4 eV on Ni)", "program": "dft"}, "notes": ["Perturbation theory here doesn't take r²SCAN+U with spin. So this calculation moves atoms for the vibrations and the Born charges, and takes the electronic permittivity from HSE06, or failing that from PBEsol. It also repeats the whole in PBEsol, for comparison.", "The remaining notes are on the crystal's structure and ground state.", "r²SCAN binds trivalent Yb too weakly, by about 0.6 eV for each Yb atom beyond its usual error, and divalent YbCl₂ by 0.4, in our tests against measurement. It also puts Yb's filled 4f levels too high, which narrows the gap of a compound of divalent Yb or closes it.", "Beside the open 4f shell of trivalent Ce, Eu or Yb, the gap in r²SCAN+U usually opens at the 4f levels, and was 4 to 8 times too narrow in our tests on five oxides.", "r²SCAN+U can choose the wrong magnetic order, or give one to a crystal that really has none."], "caution": "The crystal's structure or ground state is in some doubt; see the notes after the results.", "structure": {"cell": {"a": 4.677, "b": 7.387, "c": 9.866, "beta": 89.9}, "sites": [["Yb", "4e", -0.0005, 0.1062, 0.3271], ["Be", "4e", 0.4589, 0.0863, 0.8363], ["Ni", "2a", 0, 0, 0], ["Si", "4e", 0.5159, 0.2185, 0.577], ["O", "4e", 0.2055, 0.5895, 0.669], ["O", "4e", 0.2424, 0.5796, 0.9741], ["O", "4e", 0.3096, 0.2095, 0.9545], ["O", "4e", 0.3016, 0.6096, 0.3616], ["O", "4e", 0.3023, 0.1542, 0.698]], "relaxed_in": "r²SCAN+U (U = 2.4 eV on Ni)", "starting_structure": "a calculated one from the Materials Project"}, "ground_state": {"method": "r²SCAN+U", "program": "dft", "energy_above_hull_meV_per_atom": 0, "magnetic_order": "ferrimagnetic"}, "notes_on_the_results": {"notes": ["The electrons did not reach self-consistency.", "The remaining notes are on the crystal's structure and ground state.", "The ground state's band edges weren't searched for again with spin–orbit coupling, so its gap with that may be too wide."]}, "run_times": {"this_calculation": ["r²SCAN+U finite-difference Γ-point phonons with their ground state, with its SCF unconverged (34 atoms, 120 k-points, spin-polarised): 3.2 min on 16 vCPUs (AMD EPYC).", "r²SCAN+U single point with Berry-phase polarisation, with its SCF unconverged, 13 runs (34 atoms, 160 k-points, spin-polarised): 6.7 to 20 min each on 16 vCPUs, summing to 3.0 h.", "r²SCAN+U single point with Berry-phase polarisation (34 atoms, 160 k-points, spin-polarised): 17 min on 16 vCPUs (Intel Xeon).", "Together these used 54 vCPU-hours."]}}